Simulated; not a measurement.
{"formula": "AgMg2AlSe4", "space_group": "I-42m", "property": "core-level shift in X-ray photoemission", "of": {"line": "Al 2p", "reference": "aluminium, in space group 225"}, "method": {"name": "r²SCAN without spin–orbit coupling, with a core electron taken out of one atom in a supercell of 64 atoms, and the valence electrons relaxed (ΔSCF). Our own script subtracts the reference crystal's result", "program": "VASP 6.6.1, with our DFT code and pydefect 0.10.1 for a charged supercell's images", "known_error": "In our tests on 31 lines of mostly covalent crystals with a gap and no oxygen or halogen, it missed the measured shifts by 0.3 eV on average, usually too high, and by about 0.9 in diamond, AlN and ZnS, while in ionic oxides most shifts were about 1 eV too high."}, "notes": ["The hole leaves the supercell charged. The screening part includes a correction of +0.35 eV for its periodic images, with the electrons' permittivity of 4.9 to 5.1 that our DFT code gives in r²SCAN.", "Counted from the valence band's top, as the known error's measurements of such crystals are too, a shift tells as much of that top as of the atom's charge. Counted from the Fermi level, as most spectra are, the line would lie higher by up to that top's real distance from the conduction band. The top is r²SCAN's, whose error differs between kinds of state, so a small shift between two crystals with unlike tops may be the functional's.", "A positive shift is a higher binding energy than the reference's. The initial-state part is from the level's depth in the ground state, and the screening part is positive where the hole is screened less well than in the reference. Satellites, vibrations and surfaces are left out.", "The level's depth is from the crystal's own cell, and the screening part from two runs of the supercell with the same settings, with the hole and without. There the hole's atom is a species of its own, and the others may have softer PAW files.", "The reference was calculated at its measured structure.", "The remaining notes are on the crystal's structure and ground state.", "r²SCAN+rVV10 puts Cu's and Ag's filled d levels too high, so such a compound's gap is typically 0.6 to 1.1 eV too narrow, and can close."], "structure": {"cell": {"a": 5.972, "c": 11.287}, "sites": [["Ag", "2a", 0, 0, 0], ["Mg", "4d", 0, 0.5, 0.25], ["Al", "2b", 0, 0, 0.5], ["Se", "8i", 0.2305, 0.2305, 0.3775]], "relaxed_in": "r²SCAN+rVV10", "starting_structure": "a calculated one from the Alexandria database"}, "values": {"binding_energy_from_the_valence_band_top_eV": 73.19, "binding_energy_shift_eV": 0.49, "initial_state_part_eV": -0.57, "screening_part_eV": 1.06, "counted_from": "the valence band's top", "reference_counted_from": "the Fermi level"}, "ground_state": {"method": "r²SCAN+rVV10", "program": "our DFT code", "energy_above_hull_meV_per_atom": 10, "magnetic_order": "none"}, "run_times": {"this_property": ["Our DFT code, r²SCAN DFPT permittivity and Born charges with their ground state (8 atoms, 5×5×5 k-mesh, further k-points of its own for the field's response): 19 s on 16 vCPUs (AMD EPYC).", "pydefect, image-charge correction: 2 s on 4 vCPUs (AMD EPYC).", "Its runs, timed or not, include those on its reference."]}}